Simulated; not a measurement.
{"formula": "Ti2Co3Ga", "space_group": "P-3m1", "property": "plasma frequency and Fermi velocity", "method": {"name": "r²SCAN", "program": "The DFT code and BoltzTraP2 26.3.1", "known_error": "In our tests on 28 metals, its plasma frequencies missed the measured ones by 13% in the median and were mostly too high, most of all in the magnets Fe and FeSn, at 1.7 and 2.6 times the measured."}, "notes": ["BoltzTraP2 interpolated the bands from 2719 irreducible k-points. The sums over the Fermi surface are at 300 K, without spin–orbit coupling. The plasma frequency is Drude's, unscreened. All electrons are taken to have one mean free path λ, which isn't calculated. Correlations that make electrons heavier are left out.", "These are the figures of the magnetic order that is given, and can change much with that order.", "The remaining notes are on the crystal's structure and ground state.", "r²SCAN puts the magnetic metals Cr, Fe and Co too low in energy beside many of their compounds, so one that has been made can seem unstable, most of all where that element is among its competing phases.", "r²SCAN can give a metal moments that are too large, or that the real one lacks, and can choose the wrong order."], "values": {"plasma_frequency_eV": 2.52, "rms_fermi_velocity_1e5_m_per_s": 3.09, "resistivity_times_mean_free_path_1e-16_ohm_m2": 25.4, "lowest_plasma_frequency_eV": 2.37, "highest_plasma_frequency_eV": 2.79, "resistivity_times_mean_free_path_along_best_axis_1e-16_ohm_m2": 21.5, "resistivity_times_mean_free_path_along_worst_axis_1e-16_ohm_m2": 27.9, "spin_polarisation_of_current_percent": 100}, "structure": {"cell": {"a": 4.135, "c": 10.197}, "sites": [["Ti", "1a", 0, 0, 0], ["Ti", "1b", 0, 0, 0.5], ["Ti", "2d", "1/3", "2/3", 0.1771], ["Co", "2c", 0, 0, 0.248], ["Co", "2d", "1/3", "2/3", 0.4185], ["Co", "2d", "1/3", "2/3", 0.9188], ["Ga", "2d", "1/3", "2/3", 0.6641]], "relaxed_in": "r²SCAN", "starting_structure": "a calculated one from the Alexandria database"}, "ground_state": {"method": "r²SCAN", "program": "dft", "energy_above_hull_meV_per_atom": 8, "magnetic_order": "ferromagnetic"}, "notes_on_the_results": {"notes": ["The plasma frequency is 2.37 eV in the ab plane and 2.79 along c, with a root mean square of 2.52.", "The resistivity times λ is 27.9 × 10⁻¹⁶ Ω m² in the ab plane and 21.5 along c, with a harmonic mean of 25.4.", "The mean plasma frequency is 2.52 eV for the majority spin and 0.00 eV for the minority spin, which add in squares. In these sums the two spins have 0.32 and 0.00 states per eV and atom. With one relaxation time, the current's spin polarisation is 100%, in favour of the majority spin."]}, "run_times": {"this_property": ["r²SCAN single point with band energies, 16 runs (12 atoms, 576 k-points, spin-polarised): from 20 s (bands at 68 k-points) to 46 s (bands at 320 k-points) on 16 vCPUs (AMD EPYC), summing to 8.7 min.", "BoltzTraP2, band interpolation and Boltzmann transport, 5 runs (12 atoms): from 3 s (8 bands, 68 irreducible k-points) to 48 s (9 bands, 2,719 irreducible k-points) on 4 vCPUs (AMD EPYC), summing to 67 s.", "Together these used 2.4 vCPU-hours."]}}